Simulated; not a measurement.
{"formula": "Ti3GaC", "space_group": "Cmcm", "property": "plasma frequency and Fermi velocity", "method": {"name": "r²SCAN", "program": "The DFT code and BoltzTraP2 26.3.1", "known_error": "In our tests on 28 metals, its plasma frequencies missed the measured ones by 13% in the median and were mostly too high, most of all in the magnets Fe and FeSn, at 1.7 and 2.6 times the measured."}, "notes": ["BoltzTraP2 interpolated the bands from 264 irreducible k-points. The sums over the Fermi surface are at 300 K, without spin–orbit coupling. The plasma frequency is Drude's, unscreened. All electrons are taken to have one mean free path λ, which isn't calculated. Correlations that make electrons heavier are left out."], "values": {"plasma_frequency_eV": 3.8, "rms_fermi_velocity_1e5_m_per_s": 3.5, "resistivity_times_mean_free_path_1e-16_ohm_m2": 12.4, "lowest_plasma_frequency_eV": 2.34, "highest_plasma_frequency_eV": 5.25, "resistivity_times_mean_free_path_along_best_axis_1e-16_ohm_m2": 6.79, "resistivity_times_mean_free_path_along_worst_axis_1e-16_ohm_m2": 28.9}, "structure": {"cell": {"a": 3.132, "b": 10.676, "c": 8.406}, "sites": [["Ti", "4c", 0, 0.0394, 0.25], ["Ti", "8f", 0, 0.3723, 0.0406], ["Ga", "4c", 0, 0.7489, 0.25], ["C", "4a", 0, 0, 0]], "relaxed_in": "r²SCAN", "starting_structure": "a calculated one from the Open Quantum Materials Database"}, "ground_state": {"method": "r²SCAN", "program": "dft", "energy_above_hull_meV_per_atom": 0, "magnetic_order": "none"}, "notes_on_the_results": {"notes": ["The plasma frequency is 5.25 eV along a, 3.19 along c and 2.34 along b, with a root mean square of 3.80.", "The resistivity times λ is 6.79 × 10⁻¹⁶ Ω m² along a, 16.8 along c and 28.9 along b, with a harmonic mean of 12.4."]}, "run_times": {"this_property": ["r²SCAN single point with band energies, 3 runs (10 atoms, 432 k-points): from 8 s (bands at 320 k-points) to 11 s (bands at 264 k-points) on 16 vCPUs (AMD EPYC), summing to 28 s.", "BoltzTraP2, band interpolation and Boltzmann transport, 2 runs (10 atoms, 6 bands): 3 s (114 irreducible k-points) and 3 s (264 irreducible k-points) on 4 vCPUs (Intel Xeon).", "Together these used 7.9 vCPU-minutes."]}}